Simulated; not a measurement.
{"formula": "ScAu8Al2", "space_group": "C2/m", "property": "plasma frequency and Fermi velocity", "method": {"name": "r²SCAN", "program": "The DFT code and BoltzTraP2 26.3.1", "known_error": "In our tests on 28 metals, its plasma frequencies missed the measured ones by 13% in the median and were mostly too high, most of all in the magnets Fe and FeSn, at 1.7 and 2.6 times the measured."}, "notes": ["BoltzTraP2 interpolated the bands from 2481 irreducible k-points. The sums over the Fermi surface are at 300 K, without spin–orbit coupling. The plasma frequency is Drude's, unscreened. All electrons are taken to have one mean free path λ, which isn't calculated. Correlations that make electrons heavier are left out."], "values": {"plasma_frequency_eV": 4.39, "rms_fermi_velocity_1e5_m_per_s": 7.07, "resistivity_times_mean_free_path_1e-16_ohm_m2": 19.7, "lowest_plasma_frequency_eV": 3.76, "highest_plasma_frequency_eV": 4.9, "resistivity_times_mean_free_path_along_best_axis_1e-16_ohm_m2": 16.4, "resistivity_times_mean_free_path_along_worst_axis_1e-16_ohm_m2": 25.1}, "structure": {"cell": {"a": 14.519, "b": 4.118, "c": 6.608, "beta": 107.84}, "sites": [["Sc", "2a", 0, 0, 0], ["Au", "4i", 0.112, 0, 0.4663], ["Au", "4i", 0.1792, 0, 0.92], ["Au", "4i", 0.355, 0, 0.7938], ["Au", "4i", 0.4578, 0, 0.2726], ["Al", "4i", 0.2784, 0, 0.3406]], "relaxed_in": "r²SCAN", "starting_structure": "a calculated one from the Alexandria database"}, "ground_state": {"method": "r²SCAN", "program": "dft", "energy_above_hull_meV_per_atom": 52, "magnetic_order": "none"}, "notes_on_the_results": {"notes": ["The plasma frequency is 4.90 eV at 23° from [101], 4.44 along b and 3.76 at 20° from [10−1], with a root mean square of 4.39. On their own k-mesh, these sums have 0.25 states per eV and atom at the Fermi level.", "The resistivity times λ is 16.4 × 10⁻¹⁶ Ω m² at 23° from [101], 19.5 along b and 25.1 at 20° from [10−1], with a harmonic mean of 19.7."]}, "run_times": {"this_property": ["r²SCAN single point with band energies, 9 runs (11 atoms, 240 k-points): from 13 s (bands at 121 k-points) to 38 s (bands at 896 k-points) on 16 vCPUs (AMD EPYC), summing to 3.8 min.", "BoltzTraP2, band interpolation and Boltzmann transport, 4 runs (11 atoms): from 9 s (5 bands, 121 irreducible k-points) to 49 s (6 bands, 2,481 irreducible k-points) on 4 vCPUs (AMD EPYC), summing to 83 s.", "Together these used 67 vCPU-minutes."]}}